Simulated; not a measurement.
{"formula": "AgAu12Al6", "space_group": "R-3", "property": "Mössbauer parameters", "of": {"nucleus": "197Au"}, "method": {"name": "r²SCAN", "program": "dft", "known_error": "Those of linear gold(I) were 11 to 38% too small, and those of square-planar gold(III) up to 1.9 mm/s off, most of all where the measured one is near zero."}, "notes": ["Spin–orbit coupling is left out, which can move the gradients at and beside Au. In our tests it moved some heavy elements' by next to nothing, and Bi's in Bi₂Se₃ by over half.", "The line was fitted to shifts from −1.47 to +2.45 mm/s, so one outside that range may be further off."], "values": {"sites": {"Au1": {"isomer_shift_mm_per_s": null, "quadrupole_splitting_mm_per_s": 1.2, "Vzz_1e21_V_per_m2": 10.5, "asymmetry": 0.7, "Vzz_axis": "at 73° to its shortest bond (to Al)"}, "Au2": {"isomer_shift_mm_per_s": null, "quadrupole_splitting_mm_per_s": 1.96, "Vzz_1e21_V_per_m2": 17.8, "asymmetry": 0.45, "Vzz_axis": "at 79° to its shortest bond (to Al)"}}}, "structure": {"cell": {"a": 12.047, "c": 7.843}, "sites": [["Ag", "3a", 0, 0, 0], ["Au", "18f", 0.017, 0.1458, 0.3468], ["Au", "18f", 0.0587, 0.5002, 0.6807], ["Al", "18f", 0.0222, 0.7475, 0.2802]], "relaxed_in": "r²SCAN", "starting_structure": "a calculated one from the Alexandria database"}, "ground_state": {"method": "r²SCAN", "program": "dft", "energy_above_hull_meV_per_atom": 81, "magnetic_order": "none"}, "notes_on_the_results": {"notes": ["The parameters are for atoms at rest. Velocities are for the γ ray of 77.3 keV. The splitting has the sign of eQVzz, for the ground level's tabulated quadrupole moment Q of +547 mb (Stone, IAEA, INDC(NDS)-0833, 2021). A site's number counts its element's sites in the structure's order.", "At Au1 the isomer shift comes out as +1.93 mm/s.", "At Au2 the isomer shift comes out as +2.48 mm/s.", "By Löwdin's projections in the DFT code, Au1's d orbitals hold 9.68 electrons, and dxy + dx²−y² − (dxz + dyz)/2 − dz² is −0.05, with z along the axis of Vzz; Au2's d orbitals hold 9.66 electrons, and dxy + dx²−y² − (dxz + dyz)/2 − dz² is −0.02, with z along the axis of Vzz. These counts move charge from anions to cations, so they compare only between sites with like neighbours, and to about 0.03 electron. A positive imbalance makes Vzz more positive, but uneven p orbitals, which aren't counted, often outweigh it.", "The isomer shift is against a source in Pt, from the density at the nucleus by a straight line that is fitted to the measured shifts of 12 sites. It misses those by nearly a fifth of their range, so the shift isn't given as a value."]}, "run_times": {"this_property": ["r²SCAN single point with electric field gradients (19 atoms, 9×9×9 k-mesh): 63 s on 16 vCPUs (Intel Xeon).", "r²SCAN single point with electric field gradients on a coarser k-mesh as a check (19 atoms, 256 k-points): 37 s on 4 vCPUs (Intel Xeon).", "r²SCAN single point (19 atoms, 256 k-points): 26 s on 16 vCPUs (Intel Xeon).", "Together these used 26 vCPU-minutes."]}}